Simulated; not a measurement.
{"formula": "La2Pd4Zn3Ga", "space_group": "P-4m2", "property": "Bader charges", "method": {"name": "r²SCAN, with Bader's analysis of the density", "program": "our DFT code", "known_error": "In our tests on over 100 crystals, our DFT code's and VASP's mean charges of an element differed by 0.01 e in the median, and by about 0.3 e at most, in perchlorates, where our DFT code's match a calculation with all the electrons."}, "notes": ["Sites are numbered by element in the order of the structure's list, and are given only where an element's atoms differ by 0.05 e or more.", "A Bader charge is not an oxidation state: in a salt it's usually smaller, and in an alloy it also counts how the atoms share the space.", "Our own script averages the atoms' charges, and gives any maximum of the density on a bond between two like atoms of a non-metal or metalloid to those atoms.", "Electrons between the atoms, as in an electride, count as an atom's unless the density has a maximum there."], "values": {"mean_charges_e": {"La": 1.61, "Pd": -0.9, "Zn": 0.09, "Ga": 0.13}, "charges_of_unlike_sites_e": {"Pd1": -0.7, "Pd2": -0.71, "Pd3": -1.1, "Zn1": 0.14, "Zn2": 0.07}, "mean_basin_volumes_Å3": {"La": 22.2, "Pd": 21.9, "Zn": 15.0, "Ga": 16.6}}, "structure": {"cell": {"a": 4.319, "c": 10.378}, "sites": [["La", "2g", 0, 0.5, 0.2477], ["Pd", "1a", 0, 0, 0], ["Pd", "1b", 0.5, 0.5, 0], ["Pd", "2g", 0, 0.5, 0.6304], ["Zn", "1c", 0.5, 0.5, 0.5], ["Zn", "2g", 0, 0.5, 0.8725], ["Ga", "1d", 0, 0, 0.5]], "relaxed_in": "r²SCAN", "starting_structure": "a calculated one from the Alexandria database"}, "ground_state": {"method": "r²SCAN", "program": "our DFT code", "energy_above_hull_meV_per_atom": 29, "magnetic_order": "none"}, "run_times": {"this_property": ["Our DFT code, r²SCAN single point with Bader charges (10 atoms, 432 k-points): 61 s on 4 vCPUs (Intel Xeon)."]}}